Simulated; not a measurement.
{"formula": "Ti2ZnN", "space_group": "Cmcm", "property": "Bader charges", "method": {"name": "r²SCAN, with Bader's analysis of the density", "program": "our DFT code", "known_error": "In our tests on over 100 crystals, our DFT code's and VASP's mean charges of an element differed by 0.01 e in the median, and by about 0.3 e at most, in perchlorates, where our DFT code's match a calculation with all the electrons."}, "notes": ["A Bader charge is not an oxidation state: in a salt it's usually smaller, and in an alloy it also counts how the atoms share the space.", "Our own script averages the atoms' charges, and gives any maximum of the density on a bond between two like atoms of a non-metal or metalloid to those atoms.", "Electrons between the atoms, as in an electride, count as an atom's unless the density has a maximum there."], "values": {"mean_charges_e": {"Ti": 1.38, "Zn": -0.83, "N": -1.92}, "mean_basin_volumes_Å3": {"Ti": 10.4, "Zn": 18.3, "N": 11.2}}, "structure": {"cell": {"a": 2.992, "b": 16.233, "c": 4.145}, "sites": [["Ti", "4c", 0, 0.1121, 0.25], ["Ti", "4c", 0, 0.2888, 0.25], ["Zn", "4c", 0, 0.4597, 0.25], ["N", "4c", 0, 0.6997, 0.25]], "relaxed_in": "r²SCAN", "starting_structure": "a calculated one from the Materials Project"}, "ground_state": {"method": "r²SCAN", "program": "our DFT code", "energy_above_hull_meV_per_atom": 0, "magnetic_order": "none"}, "run_times": {"this_property": ["Our DFT code, r²SCAN single point with Bader charges (8 atoms, 960 k-points): 32 s on 4 vCPUs (AMD EPYC)."]}}